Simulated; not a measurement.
{"film": "amorphous In–Ga–Zn oxide (In:Ga:Zn = 2:2:1)", "defect": "one N in place of an O", "series": "N atoms in place of O in amorphous In–Ga–Zn oxide (In:Ga:Zn = 2:2:1), from site to site", "method": "Plane-wave PAW DFT in our DFT code, at the one k-point (¼, ¼, ¼) and at the film's own fixed lattice. r²SCAN found the structures, with the middle of a smooth cutoff at 330 eV in the searches and then at 540 eV. HSE06, DD-PBE0 and HISS are single points at those structures, at 510 eV. DD-PBE0 has 1/ε∞ = 0.278 of exact exchange, by the film's calculated ε∞, and HISS is a double range-separated hybrid. An even number of electrons was relaxed without spin, and then tested for a lower magnetic state in r²SCAN, but not in the hybrids. \"HSE06, relaxed\" is no single point, but has each structure converged again in HSE06. At each charge DFT relaxed starting structures about the site. Where a first round of those gave a form of the wanted sort, with an even number of electrons, a learned potential proposed more. The lowest form of that sort was taken, which needn't be the lowest in the cell. Where hops were searched, it then settled, step by step, into any lower minimum that it reaches with its charge kept, either over less than 0.2 eV or, if that minimum is no hop away, by a way no higher than its lowest hop. The film wasn't annealed about it. At −1 it's the ion N³⁻ at the chosen O's site, or within 2.5 Å of it. At 0 that N has one hole, and at +1 it's bonded to a neighbouring O, wherever the two then lie. A lone N with two holes, or one that is bonded to several O, wasn't searched. A single hole counts as trapped if two atoms have at least 0.45 of its spin in r²SCAN, by Hirshfeld's moments. r²SCAN tends to spread a hole, and to distort the film too little about it. It may find none where a hybrid would, and the hybrids' single points may bind one too weakly. That, or a missed form, would make the correlation energy U too low. A formation energy has the Fermi level at the same method's conduction edge, counts N from ½N₂ and O from ½O₂ at rest, and has Kumagai and Oba's correction for a charge's images. A level (q/q′) is the Fermi level at which those charges' lowest forms tie. Unless they say otherwise, levels are counted from the same method's conduction edge in the perfect cell, with its atoms at rest, so a positive one is in the band. The valence edge is that cell's highest filled level, and a level under it means that the holes would rather be in the band. Two charges' forms may lie at different places, and what is calculated from both then includes the energy of that move. The edges are from a 2×2×2 mesh through Γ. Electrons that spread over more than a quarter of the atoms are the band's, and give no value. Atoms' charges and spins, lengths and harmonic wavenumbers are r²SCAN's, the last with all but the defect's own atoms held. A free energy adds the ideal gases, those atoms' modes and an O₂'s spin states, less the chosen O's three modes for each O of the film that those atoms include or replace, and no other change in the film's vibrations or edges. To see whether the glass itself had relaxed, each of r²SCAN's forms was undone and relaxed, which can miss a gain. A form one hop away wasn't, and may include one. It's the end of a hop that was recorded, and others may end lower. In, Ga and Zn count as bonded to O, F or N within 2.65, 2.35 and 2.5 Å, and to Cl within 0.35 more. Two anions are bonded within 2.1 Å, or 2.3 with Cl. A metal's count of O leaves out an added O₂. Its bond to O is broken or made if it passes that length by 0.15 Å on both sides. Coordinates are in Å from the middle of the defect's anions, or from the O that has most of a lone hole, as are a form's distances to the chosen site and to other forms. The film's change leaves out any atom that is added or taken out, with its bonds.", "film's_making": "The film is modelled by 8 cubic, periodic and stoichiometric cells of 168 atoms, with no surface and no hydrogen of their own. A learned potential cooled each from a melt, at 10 K/ps from 1,900 to 700 K, at no pressure. r²SCAN relaxed the cells to zero pressure, though a cube keeps a shear stress of about 1 GPa, and aged them: it put a vacancy (neutral, and +2) or a proton at each O, or a hydride beside each metal atom, relaxed, undid that and relaxed again, and kept any form that was over 0.04 eV lower with no O–O or metal–metal bond. A wider search can still find lower ones. A sputtered or ALD film isn't made so, and its structure may differ.", "known_errors": "At 30 sites of ten such defects in three compositions, r²SCAN's search was repeated with up to twice the starts and other random shakes. Of their 55 forms, 51 kept their energy within 0.05 eV. The other four differed by 0.3 to 0.5 eV (20 to 35% of r²SCAN's mean gap), two each way, so a search can miss a lower form. In cells four times as large, relaxed again in r²SCAN at the lower cutoff and with no new search, 55 formation energies moved by 0.13 eV, and 39 levels by 0.12 (root mean squares; both about 9% of that gap). Those of charged added O, of two holes and of two trapped electrons moved by up to 0.5. At the same structures, 16 r²SCAN levels differed in VASP by 0.04 eV, and 47 formation energies by 0.08 (root mean squares; 3 and 6% of that gap). From each method's conduction edge, 27 two-electron levels of added O, and of N, F or Cl in an O's place, lay on average 0.60 eV higher in r²SCAN than in the RPA with G₀W₀'s edge, and 0.42 higher in HSE06 (20 and 14% of G₀W₀'s gap). DD-PBE0's and HISS's differed from the RPA's by 2 and 4% of it (root mean squares).", "lab_check": "No energy or level of this defect in an amorphous film was compared with a measurement, so those and their trends with composition are unchecked. In crystals, the enthalpies of making Zn₃N₂, GaN and InN from their metals' oxides and N₂, with O₂ given off, were compared with measured ones, at 298 K and with r²SCAN's harmonic modes. HSE06's were 8% too low (0.39 eV for each N; a root mean square), which misses our bar of 0.2 eV, DD-PBE0's 8%, r²SCAN's 6% and HISS's 3%. HSE06's changes between metals were off by 22% of the measured changes, within our bar of 50%. In crystalline ZnO, the (0/−1) level's depth under the conduction edge was compared with a measured optical threshold. HSE06's was 45% too shallow (0.95 eV), which misses our bar of 0.3 eV, r²SCAN's 72%, DD-PBE0's 30% and HISS's 27%, though a threshold can overstate a level's depth. There HSE06 puts most of the neutral form's hole on N, as is observed. The level's change between oxides is unchecked. HSE06's gap of amorphous InGaZnO₄ is 21% under measured ones, and DD-PBE0's and HISS's are 8 to 9% over.", "cell": {"atoms": "In28 Ga28 Zn14 O98", "side_Å": 13.07, "film's_density_g/cm³": 5.88}, "site": "cell 4, site 126 (In2Ga), an O that was chosen at random, apart from its cell's others", "that_O_in_the_perfect_film": {"its_metals_(and_how_many_O_each_has)": "Ga at 1.86 Å (5 O), In at 2.09 Å (4 O), In at 2.23 Å (5 O)", "Bader_charge_e": -1.31, "electron's_potential_energy_over_the_mean_at_O_eV": 0.43, "atoms_within_3.5_Å_of_it_xyz": "O 0.00 0.00 0.00; Ga -1.39 1.15 -0.46; In 1.68 1.06 0.63; In 0.81 -2.01 0.54; O -1.16 -2.24 1.17; O 2.58 -0.85 0.60; Ga -1.36 -0.80 2.34; O -2.35 0.45 1.49; O 0.37 -0.42 2.90; O -0.88 1.74 -2.23; O 2.20 1.86 -1.15; O -1.42 2.76 0.50; O -3.15 0.71 -1.24"}, "cell's_gap_eV": {"r²SCAN": 1.61, "HSE06": 2.73, "DD-PBE0": 3.7, "HISS": 3.65, "HSE06, relaxed": 2.79}, "calculated_static_permittivity_in_the_correction": 12.5, "charges": [{"charge": "+1", "starting_structures": "42", "it_is": "N bonded to an O", "bonds": ["O–N at 1.499 Å"], "its_anions": [{"atom": "O", "its_metals_(and_how_many_O_each_has)": "In at 2.14 Å (5 O), In at 2.37 Å (4 O)", "Bader_charge_e": -0.83}, {"atom": "N", "its_metals_(and_how_many_O_each_has)": "Ga at 1.95 Å (3 O), In at 2.11 Å (3 O), In at 2.18 Å (4 O)", "Bader_charge_e": -0.9}], "from_the_chosen_site_Å": 1.27, "film's_change": {"furthest_move": "In by 1.82 Å", "move_over_0.5_Å": "2 In, 4 O and 1 Zn", "bonds_broken": "2 In–O and 1 Zn–O", "bonds_made": "2 In–O and 1 Zn–O"}, "atoms_within_3.5_Å_xyz": "O 0.57 0.25 -0.41; N -0.57 -0.25 0.41; In 0.99 0.05 1.91; Ga -2.12 0.93 0.23; In -1.12 -2.25 -0.02; In 0.13 1.30 -2.22; O -1.83 1.51 -1.56; O 2.65 -0.98 1.73", "its_own_atoms'_wavenumbers_cm⁻¹": [819, 622, 539, 408, 293, 161], "highest_filled_Kohn–Sham_level,_where_it's_over_the_valence_edge_and_lies_at_the_defect,_from_the_conduction_edge_eV": {"DD-PBE0": -3.55, "HISS": -3.48, "HSE06, relaxed": -2.5}, "formation_energy_eV": {"r²SCAN": 5.5, "HSE06": 5.6, "DD-PBE0": 6.07, "HISS": 6.32, "HSE06, relaxed": 5.62}, "of_which_the_images'_correction_in_r²SCAN_eV": 0.09, "to_add_for_a_free_energy_eV": {"against": "1 bar of N₂ and 0.2 bar of O₂"}}, {"charge": "0", "starting_structures": "8, of which 1 shared their charge with a band, or had no bond to hold it", "its_anions": [{"atom": "N", "its_metals_(and_how_many_O_each_has)": "Ga at 1.91 Å (3 O), In at 2.14 Å (3 O), In at 2.26 Å (4 O)", "Bader_charge_e": -1.13, "spin": 0.82}], "atoms_with_at_least_0.1_of_the_hole's_spin": [{"atom": "N", "its_metals_(and_how_many_O_each_has)": "Ga at 1.91 Å (3 O), In at 2.14 Å (3 O), In at 2.26 Å (4 O)", "Bader_charge_e": -1.13, "spin": 0.82, "is_the_defect's_own_atom": true}], "from_the_chosen_site_Å": 0.06, "film's_change": {"furthest_move": "Ga by 0.09 Å"}, "atoms_within_3.5_Å_xyz": "N 0.00 0.00 0.00; Ga -1.38 1.22 -0.49; In 1.72 1.08 0.68; In 0.84 -2.01 0.59; O -1.13 -2.23 1.27; O -2.31 0.46 1.59; O 2.64 -0.84 0.66; Ga -1.36 -0.81 2.45; O 0.38 -0.41 2.95; O -0.87 1.80 -2.24; O 2.20 1.87 -1.13; O -1.45 2.79 0.52; O -3.15 0.75 -1.20", "formation_energy_eV": {"r²SCAN": 4.45, "HSE06": 4.49, "DD-PBE0": 4.49, "HISS": 4.54, "HSE06, relaxed": 4.49}}, {"charge": "−1", "starting_structures": "24", "it_is": "a nitride ion", "its_anions": [{"atom": "N", "its_metals_(and_how_many_O_each_has)": "Ga at 1.89 Å (3 O), Ga at 1.91 Å (3 O), In at 2.11 Å (3 O), In at 2.35 Å (4 O)", "Bader_charge_e": -1.61}], "from_the_chosen_site_Å": 0.2, "film's_change": {"furthest_move": "Ga by 0.72 Å", "move_over_0.5_Å": "1 Ga and 2 O", "bonds_broken": "1 Ga–O", "bonds_made": "1 Ga–O"}, "atoms_within_3.5_Å_xyz": "N 0.00 0.00 0.00; Ga -1.19 1.22 -0.81; Ga -0.90 -0.49 1.61; In 1.78 1.05 0.43; In 1.00 -2.10 0.32; O -0.98 -2.28 1.10; O 2.74 -0.86 0.41; O 0.48 -0.43 2.86; O -1.42 2.69 0.35; O -2.49 0.28 1.85; O -0.77 1.86 -2.51; O 2.26 1.86 -1.37; O -2.99 0.70 -1.34", "its_own_atoms'_wavenumbers_cm⁻¹": [667, 636, 429], "highest_filled_Kohn–Sham_level,_where_it's_over_the_valence_edge_and_lies_at_the_defect,_from_the_conduction_edge_eV": {"r²SCAN": -1.3, "HSE06": -2.24, "DD-PBE0": -3.18, "HISS": -3.06, "HSE06, relaxed": -2.3}, "formation_energy_eV": {"r²SCAN": 3.94, "HSE06": 3.73, "DD-PBE0": 3.36, "HISS": 3.61, "HSE06, relaxed": 3.69}, "of_which_the_images'_correction_in_r²SCAN_eV": 0.11, "to_add_for_a_free_energy_eV": {"against": "1 bar of N₂ and 0.2 bar of O₂", "100 °C": -0.04}}], "between_the_charges'_forms_in_r²SCAN_Å": {"+1 and 0": 1.3, "+1 and −1": 1.4, "0 and −1": 0.2}, "levels_from_the_conduction_edge_eV": {"(+1/−1)": {"r²SCAN": -0.78, "HSE06": -0.93, "DD-PBE0": -1.36, "HISS": -1.35, "HSE06, relaxed": -0.96}, "(+1/0)": {"r²SCAN": -1.05, "HSE06": -1.1, "DD-PBE0": -1.58, "HISS": -1.77, "HSE06, relaxed": -1.12}, "(0/−1)": {"r²SCAN": -0.51, "HSE06": -0.76, "DD-PBE0": -1.14, "HISS": -0.93, "HSE06, relaxed": -0.8}}, "those_levels_over_the_valence_edge_eV": {"(+1/−1)": {"r²SCAN": 0.83, "HSE06": 1.8, "DD-PBE0": 2.35, "HISS": 2.3, "HSE06, relaxed": 1.83}, "(+1/0)": {"r²SCAN": 0.56, "HSE06": 1.63, "DD-PBE0": 2.13, "HISS": 1.88, "HSE06, relaxed": 1.67}, "(0/−1)": {"r²SCAN": 1.1, "HSE06": 1.97, "DD-PBE0": 2.57, "HISS": 2.72, "HSE06, relaxed": 1.99}}, "correlation_energy_U,_the_second_electron's_level_less_the_first's_eV": {"r²SCAN": 0.54, "HSE06": 0.34, "DD-PBE0": 0.44, "HISS": 0.84, "HSE06, relaxed": 0.32}, "stablest_of_these_charges_at_the_conduction_edge,_before_any_hop": {"r²SCAN": "−1", "HSE06": "−1", "DD-PBE0": "−1", "HISS": "−1", "HSE06, relaxed": "−1"}, "those_methods_agree_on_it": true, "notes": ["At charge +1, the film doesn't go back once the defect is undone, but in r²SCAN stays 0.41 eV over where it began."], "note_on_the_runs": "A run of rough relaxations has up to four, with the time of all and the steps of the longest.", "run_times": ["rough r²SCAN relaxations of a search, in our DFT code, 42 runs (168 atoms): 73 to 1,568 s each on 4 vCPUs (AMD EPYC, Intel Xeon).", "relaxations with a learned potential, and not DFT, 2 runs (168 atoms): 6 to 7 s each on one shared H100.", "r²SCAN relaxation and single point, in our DFT code, 4 runs (168 atoms): 190 to 562 s each on 8 vCPUs (AMD EPYC, Intel Xeon).", "single points in HSE06, DD-PBE0, HISS, with the search for lower states, in our DFT code, 3 runs (168 atoms): 45 to 91 s each on one H100.", "HSE06 relaxation and single point, in our DFT code, 3 runs (168 atoms): 30 to 43 s each on one H100.", "r²SCAN force constants by finite differences, in our DFT code, 3 runs (168 atoms): 211 to 401 s each on 8 vCPUs (AMD EPYC).", "the molecule N₂ in each method, with its modes, in our DFT code (2 atoms): 272 s on 8 vCPUs (Intel Xeon).", "the molecule O₂ in each method, in our DFT code (2 atoms): 53 s on one H100.", "rough r²SCAN relaxations of a search, in our DFT code (168 atoms): 49 s on 8 vCPUs (AMD EPYC).", "r²SCAN relaxation and single point, in our DFT code (168 atoms): 19 s on one H200.", "single points in HSE06, DD-PBE0, HISS, with the search for lower states, in our DFT code (168 atoms): 63 s on one H200.", "HSE06 relaxation and single point, in our DFT code (168 atoms): 26 s on one H200.", "single points in r²SCAN, HSE06, DD-PBE0, HISS, with the search for lower states, in our DFT code (168 atoms): 133 s on one H200.", "single points in HSE06, with the search for lower states, in our DFT code (168 atoms): 43 s on one H200."]}